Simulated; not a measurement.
{"formula": "LaAu2In4", "space_group": "Pnma", "property": "Mössbauer parameters", "of": {"nucleus": "197Au"}, "method": {"name": "r²SCAN", "program": "dft", "known_error": "Those of linear gold(I) were 11 to 38% too small, and those of square-planar gold(III) up to 1.9 mm/s off, most of all where the measured one is near zero."}, "notes": ["Spin–orbit coupling is left out, which can move the gradients at and beside Au and In. In our tests it moved some heavy elements' by next to nothing, and Bi's in Bi₂Se₃ by over half.", "Where the asymmetry is near 1, the signs and Vzz's axis say little.", "The line was fitted to shifts from −1.47 to +2.45 mm/s, so one outside that range may be further off."], "values": {"sites": {"Au1": {"isomer_shift_mm_per_s": null, "quadrupole_splitting_mm_per_s": 0.42, "Vzz_1e21_V_per_m2": 3.92, "asymmetry": 0.1, "Vzz_axis": "towards a neighbouring In"}, "Au2": {"isomer_shift_mm_per_s": null, "quadrupole_splitting_mm_per_s": 0.62, "Vzz_1e21_V_per_m2": 5.08, "asymmetry": 0.99}}}, "structure": {"cell": {"a": 18.626, "b": 4.715, "c": 7.481}, "sites": [["La", "4c", 0.1415, 0.25, 0.0233], ["Au", "4c", 0.2162, 0.25, 0.5334], ["Au", "4c", 0.4634, 0.25, 0.7434], ["In", "4c", 0.0659, 0.25, 0.4815], ["In", "4c", 0.3106, 0.25, 0.2337], ["In", "4c", 0.316, 0.25, 0.8258], ["In", "4c", 0.4648, 0.25, 0.3564]], "relaxed_in": "r²SCAN", "starting_structure": "a measured one from the Crystallography Open Database"}, "ground_state": {"method": "r²SCAN", "program": "dft", "energy_above_hull_meV_per_atom": 0, "magnetic_order": "none"}, "notes_on_the_results": {"notes": ["The parameters are for atoms at rest. Velocities are for the γ ray of 77.3 keV. The splitting has the sign of eQVzz, for the ground level's tabulated quadrupole moment Q of +547 mb (Stone, IAEA, INDC(NDS)-0833, 2021). A site's number counts its element's sites in the structure's order.", "At Au1 the isomer shift comes out as +2.81 mm/s.", "At Au2 the isomer shift comes out as +3.07 mm/s.", "At Au2 the asymmetry is so near 1 that the quadrupole splitting and Vzz have no sign.", "By Löwdin's projections in the DFT code, Au1's d orbitals hold 9.58 electrons, and dxy + dx²−y² − (dxz + dyz)/2 − dz² is −0.01, with z along the axis of Vzz; Au2's d orbitals hold 9.59 electrons, and dxy + dx²−y² − (dxz + dyz)/2 − dz² is −0.01, with z along the axis of Vzz. These counts move charge from anions to cations, so they compare only between sites with like neighbours, and to about 0.03 electron. A positive imbalance makes Vzz more positive, but uneven p orbitals, which aren't counted, often outweigh it.", "The isomer shift is against a source in Pt, from the density at the nucleus by a straight line that is fitted to the measured shifts of 12 sites. It misses those by nearly a fifth of their range, so the shift isn't given as a value."]}, "run_times": {"this_property": ["r²SCAN single point with electric field gradients (28 atoms, 160 k-points): 3.8 min on 4 vCPUs (Intel Xeon).", "r²SCAN single point with electric field gradients on a coarser k-mesh as a check (28 atoms, 100 k-points): 3.0 min on 4 vCPUs (Intel Xeon).", "r²SCAN single point (28 atoms, 140 k-points): 54 s on 16 vCPUs (AMD EPYC).", "Together these used 42 vCPU-minutes."]}}